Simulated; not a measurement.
{"material": "amorphous Si₈₂Al₁₈ oxynitride with 68% N", "family": "silicate glasses and oxynitrides", "design": {"base": "Si", "second": "Al", "second_percent": 18, "third": null, "third_percent": 0, "fourth": null, "fourth_percent": 0, "nitrogen": 68}, "nominal_atomic_percent": {"Al": 7.42, "N": 39.96, "O": 18.81, "Si": 33.81}, "method": "One cell of this glass, which learned potentials quenched from the melt and DFT then relaxed. One cell's values scatter about the glass's. Springs kept the hot anions from pairing. So fast a quench leaves more disorder than a real glass has, and the composition may really crystallise or unmix. VASP then calculated the cells in r²SCAN+rVV10 at one k-point, without spin. A cell counts as relaxed if no force is over 0.15 eV/Å. A learned potential proposes how the ions follow a strain or a field, and directions in which it slides are pinned. That can leave one cell's modulus a fifth too high. The moduli are Voigt's averages, an upper bound. Neighbours are counted within 1.32 times the cation's usual distance to its three nearest anions, and their means are over the cations. The mean bond length averages each kind of bond's median. The formation energy is from the elements' crystals and molecules, whose runs had their own cutoff and k-meshes, with no correction. The electrons' responses are plain r²SCAN's. The spectrum is of independent electrons on a finer mesh, with the empty bands raised by HSE06's shift. Tauc's line is fitted where α is 30,000 to 200,000 per cm, and no gap is given where it ends well below the cells' lowest transitions. The index is at 633 nm, from ε∞ in a finite field, with that spectrum's dispersion.", "check_against_measurements": {"summary": "Against measurements on dense films and bulk glasses of oxides and oxynitrides, this method's mean error, and its root-mean-square error in a change, were: density 1% low and 5% (45 cases); Young's modulus 18% low and 21% (29 cases); index 1% high and 3% (34 cases); dielectric constant κ 3% low and 37% (76 cases); Tauc gap 13% low and 23% (31 cases, and 1 with no value). Over amorphous materials of all sorts, they were 1% high and 2% for 50 bond lengths, and 1% high and 13% for 53 coordination numbers. No formation energy or thermal conductivity was compared.", "properties": {"density": {"bar": "met", "least_change_taken_as_resolved": "12%"}, "Young's modulus": {"bar": "missed, with an error in a change of 21% (23% among films), against a bar of 11% and 64% for predicting no change", "least_change_taken_as_resolved": "26%"}, "refractive index": {"bar": "missed, with an error in a change of 4.1% among films, against a bar of 3.5% and 19% for predicting no change", "least_change_taken_as_resolved": "7%"}, "dielectric constant κ": {"bar": "missed, with an error in a change of 37% (45% among films), against a bar of 15% and 90% for predicting no change", "least_change_taken_as_resolved": "57%"}, "Tauc gap": {"bar": "missed, with an error in a change of 23%, against a bar of 9% and 39% for predicting no change", "least_change_taken_as_resolved": "26%"}, "mean bond length": {"bar": "missed, with an error in a change of 2.7% among films, against a bar of 2% and 22% for predicting no change", "least_change_taken_as_resolved": "4%"}, "mean coordination number": {"bar": "missed, with an error in a change of 13% (15% among films), against a bar of 10% and 69% for predicting no change", "least_change_taken_as_resolved": "17%"}}}, "atoms_in_the_cell": {"Al": 8, "N": 40, "O": 20, "Si": 34}, "density_g_per_cm3": 2.937, "youngs_modulus_gpa": 200.079, "mean_coordination": 4.119, "mean_bond_length_angstrom": 1.742, "formation_energy_ev_per_atom": -1.658, "static_dielectric_constant": 7.905, "refractive_index": 1.885, "tauc_gap_ev": 5.11, "bulk_modulus_gpa": 145.588, "shear_modulus_gpa": 78.712, "electronic_dielectric_constant": 3.471, "hse06_gap_between_levels_at_gamma_ev": 4.378, "failures": [], "structure_from_the_learned_potential": {"cubic_cell_side_angstrom": 10.515, "positions_angstrom": {"Al": [[2.592, 4.034, 0.651], [0.019, 7.383, 3.59], [4.16, 9.338, 1.617], [1.554, 4.995, 7.267], [8.746, 1.329, 8.557], [4.844, 1.388, 5.024], [4.996, 9.963, 9.84], [2.779, 9.362, 4.227]], "N": [[7.342, 4.749, 0.212], [0.581, 0.466, 5.996], [2.777, 5.949, 0.599], [0.194, 7.328, 1.731], [4.235, 7.537, 6.72], [1.935, 4.883, 5.531], [8.395, 5.422, 7.965], [10.432, 0.483, 8.877], [2.102, 6.488, 8.119], [7.391, 5.389, 3.02], [5.049, 0.486, 0.924], [0.782, 10.136, 1.099], [2.178, 0.8, 3.785], [3.63, 10.32, 5.69], [5.3, 1.314, 3.306], [3.382, 2.623, 5.02], [6.136, 3.027, 1.314], [7.134, 0.452, 8.087], [8.533, 2.531, 7.185], [1.991, 6.043, 3.174], [0.915, 4.475, 1.326], [7.593, 8.156, 7.137], [0.773, 9.055, 4.071], [8.859, 3.135, 2.05], [10.071, 0.652, 3.346], [3.258, 3.399, 9.529], [2.071, 9.261, 7.719], [8.567, 7.063, 9.698], [3.94, 4.696, 7.231], [5.972, 3.229, 8.802], [6.417, 7.534, 4.56], [2.227, 1.573, 7.406], [8.269, 4.301, 5.484], [3.343, 2.859, 1.961], [4.869, 6.546, 2.059], [4.721, 5.939, 9.303], [6.015, 2.141, 6.179], [4.465, 5.476, 4.62], [9.005, 7.087, 4.695], [4.204, 8.463, 0.048]], "O": [[5.598, 9.204, 2.683], [4.585, 1.123, 8.595], [8.64, 9.632, 5.186], [2.697, 9.313, 2.483], [1.199, 3.224, 3.612], [0.102, 4.177, 7.354], [6.765, 8.995, 9.725], [9.73, 4.338, 10.025], [10.24, 7.615, 7.529], [9.046, 9.203, 0.526], [0.338, 2.141, 0.492], [7.691, 0.517, 2.178], [5.067, 9.387, 8.037], [3.734, 7.784, 4.219], [10.181, 5.292, 3.758], [7.268, 7.619, 1.567], [7.983, 1.897, 4.338], [2.38, 0.873, 9.937], [0.773, 8.175, 9.824], [8.071, 2.099, 9.994]], "Si": [[3.088, 1.853, 8.844], [8.583, 5.451, 4.299], [6.025, 1.761, 7.846], [8.732, 7.11, 7.979], [1.035, 10.36, 2.775], [2.581, 2.403, 3.402], [4.579, 4.249, 8.815], [3.668, 6.314, 3.284], [3.781, 6.348, 7.885], [8.721, 1.59, 2.914], [1.357, 6.084, 1.498], [8.51, 5.351, 9.691], [0.066, 8.642, 0.676], [4.901, 7.072, 5.229], [7.635, 2.652, 5.72], [1.059, 0.277, 7.626], [6.454, 6.874, 2.772], [2.23, 1.169, 5.667], [9.052, 4.146, 7.049], [4.202, 6.79, 0.302], [1.173, 7.871, 8.308], [7.408, 4.14, 1.841], [0.783, 0.753, 10.358], [6.777, 9.345, 8.059], [4.84, 2.059, 1.812], [3.685, 9.19, 7.042], [6.142, 0.168, 2.37], [6.871, 3.139, 10.25], [10.13, 10.224, 4.788], [3.548, 4.343, 5.584], [10.137, 3.532, 0.893], [1.178, 4.776, 4.048], [7.884, 8.156, 5.357], [7.858, 8.185, 0.194]]}}, "structure_relaxed_by_dft": {"cubic_cell_side_angstrom": 10.506, "positions_angstrom": {"Al": [[2.593, 4.031, 0.646], [0.017, 7.369, 3.596], [4.161, 9.319, 1.606], [1.566, 4.988, 7.259], [8.737, 1.321, 8.558], [4.843, 1.383, 5.015], [4.973, 9.977, 9.82], [2.784, 9.366, 4.225]], "N": [[7.34, 4.748, 0.209], [0.574, 0.48, 5.994], [2.761, 5.946, 0.583], [0.178, 7.314, 1.732], [4.232, 7.532, 6.716], [1.939, 4.887, 5.523], [8.411, 5.409, 7.949], [10.416, 0.476, 8.872], [2.107, 6.482, 8.113], [7.375, 5.395, 3.024], [5.047, 0.486, 0.924], [0.783, 10.113, 1.1], [2.176, 0.802, 3.787], [3.638, 10.318, 5.683], [5.297, 1.307, 3.299], [3.381, 2.624, 5.015], [6.111, 3.044, 1.31], [7.132, 0.442, 8.075], [8.534, 2.518, 7.179], [1.991, 6.045, 3.167], [0.916, 4.46, 1.324], [7.584, 8.143, 7.125], [0.773, 9.047, 4.075], [8.845, 3.136, 2.055], [10.062, 0.65, 3.345], [3.273, 3.385, 9.531], [2.068, 9.251, 7.709], [8.546, 7.061, 9.679], [3.94, 4.691, 7.226], [5.974, 3.226, 8.789], [6.409, 7.548, 4.556], [2.232, 1.566, 7.401], [8.275, 4.288, 5.477], [3.336, 2.864, 1.964], [4.857, 6.552, 2.052], [4.724, 5.929, 9.302], [6.007, 2.135, 6.179], [4.465, 5.478, 4.614], [8.997, 7.079, 4.704], [4.185, 8.463, 0.025]], "O": [[5.609, 9.18, 2.661], [4.586, 1.109, 8.618], [8.624, 9.628, 5.169], [2.706, 9.32, 2.481], [1.195, 3.226, 3.611], [0.127, 4.147, 7.365], [6.75, 8.986, 9.719], [9.719, 4.326, 10.019], [10.232, 7.619, 7.513], [9.04, 9.206, 0.515], [0.32, 2.12, 0.511], [7.688, 0.517, 2.171], [5.065, 9.382, 8.018], [3.732, 7.787, 4.216], [10.174, 5.301, 3.752], [7.283, 7.612, 1.568], [7.963, 1.887, 4.339], [2.367, 0.863, 9.931], [0.764, 8.158, 9.81], [8.055, 2.086, 9.992]], "Si": [[3.082, 1.845, 8.846], [8.573, 5.448, 4.294], [6.029, 1.752, 7.846], [8.727, 7.1, 7.961], [1.035, 10.345, 2.771], [2.576, 2.402, 3.403], [4.583, 4.245, 8.809], [3.664, 6.313, 3.278], [3.784, 6.343, 7.885], [8.714, 1.59, 2.917], [1.348, 6.072, 1.495], [8.508, 5.348, 9.676], [0.066, 8.625, 0.674], [4.9, 7.071, 5.23], [7.627, 2.647, 5.722], [1.055, 0.275, 7.62], [6.444, 6.891, 2.769], [2.227, 1.177, 5.66], [9.07, 4.125, 7.039], [4.185, 6.791, 0.296], [1.176, 7.863, 8.294], [7.392, 4.145, 1.841], [0.769, 0.739, 10.355], [6.772, 9.329, 8.053], [4.831, 2.061, 1.812], [3.677, 9.186, 7.031], [6.137, 0.166, 2.36], [6.863, 3.138, 10.242], [10.12, 10.218, 4.789], [3.552, 4.343, 5.575], [10.126, 3.522, 0.901], [1.18, 4.779, 4.043], [7.876, 8.152, 5.349], [7.854, 8.186, 0.19]]}}, "run_times": ["melt and quench on the learned potential PET-MAD-S 1.6 (with VASP's single points, to correct its pressure), 5 runs (97 to 102 atoms): 6,349 to 9,918 s each on 4 vCPUs (AMD EPYC).", "r²SCAN+rVV10 relaxation in VASP, 6 runs (97 to 102 atoms): 204 to 315 s each on 16 vCPUs (AMD EPYC, Intel Xeon).", "r²SCAN response to a field in VASP, 4 runs (97 to 102 atoms): 411 to 818 s each on 16 vCPUs (AMD EPYC, Intel Xeon).", "r²SCAN+rVV10 force constants in VASP, 4 runs (97 to 102 atoms): 342 to 481 s each on 16 vCPUs (AMD EPYC, Intel Xeon).", "r²SCAN+rVV10 elastic constants in VASP, 6 runs (97 to 102 atoms): 526 to 938 s each on 16 vCPUs (AMD EPYC).", "HSE06 levels in VASP, 4 runs (97 to 102 atoms): 64 to 105 s each on 16 vCPUs (AMD EPYC, Intel Xeon).", "r²SCAN optical spectrum in VASP, 4 runs (97 to 102 atoms): 527 to 854 s each on 16 vCPUs (AMD EPYC).", "melt and quench on the learned potential PET-MAD-S 1.6 (97 atoms): 3,185 s on 4 vCPUs (Intel Xeon)."]}